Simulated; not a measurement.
{"formula": "SrCa3Mn4O12", "space_group": "Pm", "property": "band gap and magnetic moments under pressure", "method": {"name": "r²SCAN+U (U = 1.7 eV on Mn), from cells of slightly less and more volume with the shape and atoms relaxed, at 0 K", "program": "dft", "known_error": "In our tests of r²SCAN on nine mostly stiff crystals without moments, the gap's dE/d ln V was on average 1.0 eV from the measured one and its dE/dP 7 meV per GPa, though a soft crystal's error per GPa can be many times that, and those tests say nothing of a magnet's slopes."}, "notes": ["The remaining notes are on the crystal's structure and ground state.", "In our tests on oxides, the gap in r²SCAN with a U missed measured ones by 0.5 eV on average, and was about as often too wide as too narrow.", "r²SCAN+U can choose the wrong magnetic order, or give one to a crystal that really has none."], "caution": "The crystal's structure or ground state is in some doubt; see the notes after the results.", "structure": {"cell": {"a": 5.294, "b": 7.486, "c": 5.294, "beta": 90.04}, "sites": [["Sr", "1a", -0.0022, 0, -0.0094], ["Ca", "1a", 0.4886, 0, 0.5021], ["Ca", "1b", 0.4973, 0.5, 0.4427], ["Ca", "1b", 0.9885, 0.5, 0.9377], ["Mn", "2c", 0.4933, 0.2526, 0.9716], ["Mn", "2c", 0.9946, 0.2525, 0.4697], ["O", "1a", 0.5389, 0, 0.9552], ["O", "1a", 0.9306, 0, 0.4747], ["O", "1b", 0.058, 0.5, 0.4736], ["O", "1b", 0.4285, 0.5, 0.9893], ["O", "2c", 0.2165, 0.2298, 0.7486], ["O", "2c", 0.2816, 0.2179, 0.258], ["O", "2c", 0.7131, 0.2864, 0.69], ["O", "2c", 0.7776, 0.2846, 0.1884]], "relaxed_in": "r²SCAN+U (U = 1.7 eV on Mn)", "starting_structure": "a calculated one from the Materials Project"}, "values": {"gap_slope_with_pressure_meV_per_GPa": 22.9, "gap_slope_with_log_volume_eV": -4.38, "least_direct_gap_slope_with_log_volume_eV": null, "log_moment_slope_with_log_volume": 0.53, "hydrostatic_bulk_modulus_GPa": 191}, "ground_state": {"method": "r²SCAN+U", "program": "dft", "energy_above_hull_meV_per_atom": 30, "band_gap_eV": 1.38, "magnetic_order": "antiferromagnetic"}, "notes_on_the_results": {"notes": ["With 2% less and more volume (steps of 0.02 in ln V), and the shape and atoms relaxed, in the same magnetic order, the pressure changes by +4.01 and −3.65 GPa, which is a bulk modulus of 191 GPa. Each 1% of volume changes a by 0.30%, b by 0.34% and c by 0.36%, and the angles too.", "The r²SCAN+U gap changes by +89 meV when squeezed and by −86 meV when stretched, so dE/d ln V is −4.38 eV and dE/dP is 22.9 meV per GPa.", "The least direct gap is given no slope, since the cell folds the bands of a smaller one.", "The integral of the spin density's size, which is 0.62 μB per atom, changes by −1.02% when squeezed and by +1.10% when stretched, so d ln m/d ln V is 0.53.", "The remaining notes are on the crystal's structure and ground state.", "Learned potentials relaxed some other structures of this formula and put them higher, and DFT didn't calculate them, so one may still be lower.", "In rougher runs, whose k-points may differ, another magnetic order lies level with the one that is given, and has a gap in r²SCAN+U that is about 0.3 eV narrower."]}, "run_times": {"this_property": ["r²SCAN+U relaxation in a fixed cell, 7 runs (20 atoms, 200 k-points, spin-polarised): from 63 s (2 steps) to 3.7 min (5 steps) on 16 vCPUs (AMD EPYC), summing to 14 min.", "r²SCAN+U single point with band energies, 3 runs (20 atoms, 200 k-points, bands at 79 k-points, spin-polarised): 59 to 62 s each on 16 vCPUs (AMD EPYC), summing to 3.0 min.", "Together these used 4.5 vCPU-hours."]}}